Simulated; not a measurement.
{"film": "amorphous In–Sn–Zn oxide (In:Sn:Zn = 4:1:1)", "defect": "one added H", "series": "Added H atoms in amorphous In–Sn–Zn oxide (In:Sn:Zn = 4:1:1), from site to site", "method": "Plane-wave PAW DFT in our DFT code, at the one k-point (¼, ¼, ¼) and at the film's own fixed lattice. r²SCAN found the structures, with the middle of a smooth cutoff at 330 eV in the searches and then at 540 eV. HSE06, DD-PBE0 and HISS are single points at those structures, at 510 eV. DD-PBE0 has 1/ε∞ = 0.248 of exact exchange, by the film's calculated ε∞, and HISS is a double range-separated hybrid. An even number of electrons was relaxed without spin, and then tested for a lower magnetic state in r²SCAN, but in the hybrids only at saddles with a narrow gap. \"HSE06, relaxed\" is no single point, but has each structure converged again in HSE06. At each charge DFT relaxed starting structures about the site, and for a full shell that stayed there a learned potential proposed more. The lowest form at the site was taken, which needn't be the lowest in the cell. Where hops were searched, it then settled, step by step, into any lower minimum that it reaches with its electrons kept, either over less than 0.2 eV or, if that minimum is no hop away, by a way no higher than its lowest hop. Values are for the settled form unless they say otherwise. H was searched throughout one sphere, of radius 3.5 Å about an O, so its forms lie at different places. At +1 it's a hydroxyl. At −1 it was searched as H⁻ on metal, and separately as a hydroxyl beside two electrons that metals trap within 4.2 Å of the H, and a level takes the lower of those in each method unless it says otherwise. That second search mostly began by drawing two metals together as the O between them made way, or by making room for a lone pair on any Sn, Sb or Ge. It had no learned potential, hops or settling, so how fast its form arises is unknown, and charge 0 wasn't started from it. A hop moves an O or H by over 1.5 Å to another site, or changes what an H is bonded to. It keeps any trapped electrons at every minimum and saddle on its way, and in r²SCAN has a barrier back of at least 0.15 eV. Its barrier is r²SCAN's highest saddle over the start, with no zero-point energy or correction for images. Where it has several, those within 0.1 eV of that one were tested too, and some lower ones, as where its prefactor is large. Its rate adds the waiting time over any of them that lengthens the wait by a quarter or more in some method. An untested one may still be the slowest. A rate is along that one way, and counts no time in any minimum but the start. A hop's end may fall further. A single hop may be undone, so these aren't the activation energies of diffusion. Climbing-image nudged elastic bands (NEBs) ran towards the likeliest neighbouring minima. A saddle was sought at each hump, and any that converged was relaxed down both sides, until saddles, or NEBs with no hump, joined the two ends, or a few rounds had run. The lowest hops found are given, with each sort of end in turn. Rates are from harmonic transition-state theory with quantum modes and no thermal expansion, times Skodje and Truhlar's tunnelling factor for a parabolic barrier. A prefactor is one saddle's rate divided by exp(−barrier/kT), so it includes the zero-point energy, which the barrier leaves out. Every method's rate has r²SCAN's prefactor, in which any other mode within 15 cm⁻¹ of zero counts as 15. The modes are the whole cell's, at the lower cutoff. Structures and charges are r²SCAN's. A metal counts as bonded to O and to H within 2.65 and 2.45 Å for In, 2.6 and 2.35 Å for Sn and 2.5 and 2.25 Å for Zn. A bond to O is broken or made if it passes that by 0.15 Å on both sides. Coordinates are in Å from the O, the vacant site, the H or the middle of two H.", "film's_making": "The film is modelled by 6 cubic and periodic cells of 150 atoms, with no surface and no hydrogen of their own. They're fully oxidised (In at +3, Sn at +4, Zn at +2), so no cation dopes them, and they have no carriers. A learned potential cooled each from a melt, at 30 K/ps from 1,900 to 700 K, at no pressure. Its cations began mixed at random, and cells so small can't show whether they would separate. r²SCAN relaxed the cells to zero pressure, though a cube keeps a shear stress, mostly of 1 to 2 GPa, and aged them: it put a vacancy (neutral, and +2) or a proton at each O, or a hydride beside each metal atom, relaxed, undid that and relaxed again, and kept forms that were over 0.04 eV lower with no O–O or metal–metal bond. A wider search can still find lower ones. A sputtered or ALD film isn't made so, and its structure may differ.", "known_errors": "A random sample of defects was repeated, across some tens of amorphous oxides of In or Sn with various other cations. At the same structures, 55 r²SCAN barriers differed in VASP by 0.04 eV (root mean square; 5% of their mean). Against the RPA at the same structures, 227 barriers differed by 14% of their mean in r²SCAN, 8% in HSE06, 7% in DD-PBE0 and 18% in HISS (root mean squares). On average r²SCAN's were 7% lower, and HISS's 7% higher. The following tests are of the same methods in amorphous In–Ga–Zn oxides, and not in this film. At 34 sites r²SCAN's search was repeated with twice the effort and another seed. Of their 50 lowest barriers, 37 stayed within 0.05 eV. The rest moved by a median of 24%, and three several-fold, mostly as the defect began in another form. At the full cutoff and with opposite finite differences, 12 hops' r²SCAN prefactors moved by 0.08 of a decade (root mean square; 20%), but the harmonic approximation itself wasn't tested. Converged again in cells eight times as large, in r²SCAN at the lower cutoff, 61 barriers moved by 0.10 eV (root mean square; 12% of their mean), and most where the defect rearranges the film widely. Nine more had saddles whose filled level lay over r²SCAN's conduction edge or within 0.3 eV of it, and at least four of those ionised. Even with their electrons kept at the defect, the nine fell by 25% on average (17% in HSE06 at those structures), and two by over 75%. ", "lab_check": "Nothing that this method gives for defects in this film has been checked against measurements. Against six measured amorphous oxides with Sn or Mg, HSE06's gaps were on average 31% too narrow, and HISS's and DD-PBE0's 12 and 15% off (root mean squares). What follows is of the same method in oxides of In, Ga and Zn alone. We found no measurement of single hops in a film, or of H⁻'s, so only H⁺'s long-range diffusion was tested. For H⁺ in crystalline In₂O₃, HSE06's diffusivity at 450 °C was 6 times the measured one, within our bar of 30 times, but its activation energy was 44% (0.21 eV) too high, which misses our bar of 25%. In amorphous InGaZnO₄, HSE06's diffusivity (a geometric mean of eight cells) was off from four measured ones by a factor of 12 (from the logarithms' root mean square), within the bar of 30, being about 12 times too low at 100 °C and 19 times too high at 400. Its activation energy was 54% (0.44 eV) over the slope through those four, which misses the bar of 25%, and the other methods' were 46 to 68% over. The search was widened after the first comparison, in which HSE06 had a factor of 14 and 61%. The four are from one study, by way of a later paper's figure, of films rich in H whose ratio we took to be 1:1:1, and don't lie on one line: deuterium's slope up to 200 °C is 0.89 eV, and H's from 300 °C is 1.29. In crystalline ZnO, where we set no bar as measured slopes disagree, HSE06's diffusivity at 300 °C was about 85 times two measured ones, which traps may lower. Models of films' anneals and transistors' drift that were built on like calculations have missed their tests against measurements.", "cell": {"atoms": "In40 Sn10 Zn10 O90", "side_Å": 12.47, "film's_density_g/cm³": 6.72}, "site": "cell 6, site 130, an O that was chosen at random, apart from its cell's others", "charges": [{"charge": "+1", "start": {"hydrogen_is": "a hydroxyl", "hydrogen": [{"nearest_O_Å": 0.984, "next_O_Å": 2.02, "between_those_O_Å": 2.7, "nearest_O's_metals": "In at 2.19 Å (5 O), In at 2.24 Å (6 O), In at 2.26 Å (5 O)", "Bader_charge_e": 0.61}]}, "search": "15 relaxations at neighbouring places, 31 NEBs and 32 saddles", "hops": [{"hop": "the proton moves to another O", "saddles_on_the_way": 1, "H_moves_Å": [1.43], "film's_change": {"furthest_move": "O by 0.46 Å", "bonds_made": "1 In–O"}, "saddle": {"its_unstable_mode_moves_most": "H", "hydrogen": [{"nearest_O_Å": 1.195, "next_O_Å": 1.31, "between_those_O_Å": 2.41, "nearest_O's_metals": "In at 2.14 Å (5 O), In at 2.19 Å (6 O), In at 2.24 Å (5 O)", "Bader_charge_e": 0.61}], "atoms_within_3.5_Å_of_the_moving_H_xyz": "H 0.00 0.00 0.00; O 0.16 0.67 -0.98; O -0.45 -0.09 1.23; In -0.68 1.98 0.49; O -0.45 -2.78 0.04; In 2.12 0.49 -1.93; In -1.01 0.36 -2.87; In -1.10 -2.15 1.91; O 2.39 -1.43 1.47; O 2.28 -1.65 -1.50; O 2.92 1.30 -0.11; In 0.25 0.46 3.23; O 0.33 2.49 2.27; O -2.42 1.59 -1.76; In 1.65 -3.04 0.00", "imaginary_wavenumber_cm⁻¹": 1185}, "end": {"hydrogen_is": "a hydroxyl", "hydrogen": [{"nearest_O_Å": 0.969, "next_O_Å": 2.31, "between_those_O_Å": 3.05, "nearest_O's_metals": "In at 2.19 Å (6 O), In at 2.22 Å (5 O), In at 2.57 Å (6 O)", "Bader_charge_e": 0.58}]}, "end_over_the_start_eV": {"r²SCAN": -0.61, "HSE06": -0.57, "DD-PBE0": -0.58, "HISS": -0.56, "HSE06, relaxed": -0.56}, "barrier_eV": {"r²SCAN": 0.25, "HSE06": 0.3, "DD-PBE0": 0.3, "HISS": 0.4, "HSE06, relaxed": 0.29}, "barrier's_range_across_methods": {"eV": 0.14, "percent_of_their_mean": 47}, "zero-point_change_eV": -0.14, "rates": {"100 °C": {"prefactor_THz": 1400.0, "log10_of_the_rate_per_second": {"r²SCAN": 11.7, "HSE06": 11.2, "DD-PBE0": 11.1, "HISS": 9.8, "HSE06, relaxed": 11.2}, "range_in_decades": 1.9, "H's_rate_over_D's": 5.0}, "250 °C": {"prefactor_THz": 350.0, "log10_of_the_rate_per_second": {"r²SCAN": 12.1, "HSE06": 11.7, "DD-PBE0": 11.6, "HISS": 10.7, "HSE06, relaxed": 11.7}, "range_in_decades": 1.4, "H's_rate_over_D's": 3.1}, "400 °C": {"prefactor_THz": 170.0, "log10_of_the_rate_per_second": {"HSE06": 12.0, "DD-PBE0": 12.0, "HISS": 11.3, "HSE06, relaxed": 12.0}, "range_in_decades": 0.8, "H's_rate_over_D's": 2.5}}, "notes": ["No rate is given where the highest saddle counted, with its zero-point energy, is under 2kT, or where it would pass kT/h, as the theory then fails."]}, {"hop": "the proton moves to another O", "saddles_on_the_way": 2, "at_the_highest": "H turns on its O", "H_moves_Å": [3.32], "film's_change": {"furthest_move": "O by 0.72 Å", "move_over_0.5_Å": "1 O"}, "saddle": {"its_unstable_mode_moves_most": "H", "hydrogen": [{"nearest_O_Å": 0.979, "next_O_Å": 1.88, "between_those_O_Å": 2.66, "nearest_O's_metals": "In at 2.11 Å (6 O), In at 2.25 Å (6 O), In at 2.54 Å (5 O)", "Bader_charge_e": 0.58}], "atoms_within_3.5_Å_of_the_moving_H_xyz": "H 0.00 0.00 0.00; O -0.76 -0.41 -0.46; O 1.72 -0.58 0.47; In 1.01 -1.38 -1.44; In -2.08 -0.05 1.14; Zn 1.52 1.91 -0.61; O 1.11 0.71 -2.29; O 0.42 2.64 0.85; O -0.95 0.62 2.88; O -1.50 2.63 -1.40; O -2.53 2.08 0.91; O -1.95 -1.91 2.07; In -2.19 -1.37 -2.32", "imaginary_wavenumber_cm⁻¹": 263}, "end": {"hydrogen_is": "a hydroxyl", "hydrogen": [{"nearest_O_Å": 1.009, "next_O_Å": 1.67, "between_those_O_Å": 2.66, "nearest_O's_metals": "Sn at 2.06 Å (6 O), Zn at 2.17 Å (5 O), Sn at 2.45 Å (6 O)", "Bader_charge_e": 0.61}]}, "end_over_the_start_eV": {"r²SCAN": 0.08, "HSE06": 0.05, "DD-PBE0": 0.04, "HISS": 0.01, "HSE06, relaxed": 0.05}, "barrier_eV": {"r²SCAN": 0.67, "HSE06": 0.71, "DD-PBE0": 0.71, "HISS": 0.76, "HSE06, relaxed": 0.69}, "barrier's_range_across_methods": {"eV": 0.1, "percent_of_their_mean": 14}, "zero-point_change_eV": -0.04, "rates": {"100 °C": {"prefactor_THz": 36.0, "log10_of_the_rate_per_second": {"r²SCAN": 4.6, "HSE06": 4.0, "DD-PBE0": 4.0, "HISS": 3.3, "HSE06, relaxed": 4.2}, "range_in_decades": 1.3, "H's_rate_over_D's": 1.3}, "250 °C": {"prefactor_THz": 32.0, "log10_of_the_rate_per_second": {"r²SCAN": 7.1, "HSE06": 6.7, "DD-PBE0": 6.7, "HISS": 6.2, "HSE06, relaxed": 6.9}, "range_in_decades": 0.9, "H's_rate_over_D's": 1.3}, "400 °C": {"prefactor_THz": 31.0, "log10_of_the_rate_per_second": {"r²SCAN": 8.5, "HSE06": 8.2, "DD-PBE0": 8.2, "HISS": 7.8, "HSE06, relaxed": 8.3}, "range_in_decades": 0.7, "H's_rate_over_D's": 1.3}}}, {"hop": "the proton moves to another O", "saddles_on_the_way": 2, "H_moves_Å": [3.73], "film's_change": {"furthest_move": "O by 0.55 Å", "move_over_0.5_Å": "1 O"}, "saddle": {"its_unstable_mode_moves_most": "H", "hydrogen": [{"nearest_O_Å": 1.181, "next_O_Å": 1.29, "between_those_O_Å": 2.44, "nearest_O's_metals": "Zn at 2.07 Å (4 O), Sn at 2.25 Å (6 O), In at 2.41 Å (5 O), In at 2.52 Å (6 O)", "Bader_charge_e": 0.6}], "atoms_within_3.5_Å_of_the_moving_H_xyz": "H 0.00 0.00 0.00; O 0.95 0.43 -0.56; O -0.79 -0.74 0.70; In 1.02 -1.91 0.38; Zn 1.64 1.62 0.98; Sn -0.23 2.11 -1.49; O -1.34 0.52 -2.26; O -1.40 2.34 0.11; In -2.07 -1.72 -0.78; O -0.15 -2.52 -1.37; O 1.80 -0.98 2.12; In -1.61 -0.30 2.64; O 1.35 3.02 -0.55; O 0.56 2.35 2.42", "imaginary_wavenumber_cm⁻¹": 890}, "end": {"hydrogen_is": "a hydroxyl", "hydrogen": [{"nearest_O_Å": 0.979, "next_O_Å": 2.04, "between_those_O_Å": 2.9, "nearest_O's_metals": "Zn at 2.19 Å (4 O), In at 2.25 Å (5 O), In at 2.37 Å (6 O)", "Bader_charge_e": 0.58}]}, "end_over_the_start_eV": {"r²SCAN": 0.56, "HSE06": 0.5, "DD-PBE0": 0.5, "HISS": 0.44, "HSE06, relaxed": 0.5}, "barrier_eV": {"r²SCAN": 0.72, "HSE06": 0.71, "DD-PBE0": 0.71, "HISS": 0.74, "HSE06, relaxed": 0.71}, "barrier's_range_across_methods": {"eV": 0.03, "percent_of_their_mean": 4}, "zero-point_change_eV": -0.11, "other_saddles_that_slow_it": [{"over_r²SCAN's_highest_eV": {"r²SCAN": -0.05, "HSE06": 0.0, "DD-PBE0": 0.0, "HISS": 0.03}, "imaginary_wavenumber_cm⁻¹": 263, "zero-point_change_eV": -0.04, "prefactor_THz": {"100 °C": 36.0, "250 °C": 32.0, "400 °C": 31.0}}], "rates": {"100 °C": {"prefactor_THz": 140.0, "log10_of_the_rate_per_second": {"r²SCAN": 4.2, "HSE06": 3.9, "DD-PBE0": 3.9, "HISS": 3.2, "HSE06, relaxed": 3.8}, "range_in_decades": 1.0, "H's_rate_over_D's": 2.7}, "250 °C": {"prefactor_THz": 47.0, "log10_of_the_rate_per_second": {"r²SCAN": 6.6, "HSE06": 6.5, "DD-PBE0": 6.4, "HISS": 6.0, "HSE06, relaxed": 6.4}, "range_in_decades": 0.5, "H's_rate_over_D's": 2.3}, "400 °C": {"prefactor_THz": 27.0, "log10_of_the_rate_per_second": {"r²SCAN": 7.9, "HSE06": 7.9, "DD-PBE0": 7.8, "HISS": 7.6, "HSE06, relaxed": 7.8}, "range_in_decades": 0.4, "H's_rate_over_D's": 2.0}}, "notes": ["Its rates, and H's over D's (in r²SCAN), count the other saddle given too, while the barrier and the prefactor beside them are those of r²SCAN's highest alone. A height over it is from single points at both saddles, as the search left them, with spin tested only at a narrow gap. Relaxed HSE06 takes HSE06's."]}]}, {"charge": "−1", "start": {"hydrogen_is": "H on metal", "hydrogen": [{"nearest_O_Å": 2.289, "its_metals": "Zn at 1.59 Å (4 O), In at 2.11 Å (5 O), In at 2.33 Å (5 O)", "Bader_charge_e": -0.43}]}, "search": "22 relaxations at neighbouring places, 12 NEBs and 17 saddles", "ionising": "It can give electrons to the conduction band, as it becomes a hydroxyl. In r²SCAN the lowest such way found has its top 0.48 eV over the start. That is only an upper bound, and has no rate, since the band lies well over its true edge at this k-point.", "hops": [{"hop": "H moves among the metals", "saddles_on_the_way": 2, "at_the_highest": "a rearrangement on the way", "H_moves_Å": [2.16], "film's_change": {"furthest_move": "O by 1.52 Å", "move_over_0.5_Å": "5 O and 1 Sn", "bonds_broken": "3 In–O and 1 Sn–O", "bonds_made": "3 In–O, 1 Sn–O and 1 Zn–O"}, "saddle": {"its_unstable_mode_moves_most": "O", "hydrogen": [{"nearest_O_Å": 2.278, "its_metals": "In at 1.74 Å (4 O), In at 1.94 Å (5 O)", "Bader_charge_e": -0.38}], "moving_O's_metals": "In at 2.10 Å (5 O), In at 2.16 Å (6 O), Sn at 2.47 Å (6 O)", "atoms_within_3.5_Å_of_the_moving_O_xyz": "O 0.00 0.00 0.00; In -1.29 -0.40 1.60; In 1.83 -0.65 -0.95; H -0.99 1.42 -1.48; Sn -0.93 -1.97 -1.17; Zn 0.59 2.61 0.13; O 0.53 -0.53 -2.68; O 0.92 -2.59 -0.63; O -1.88 -2.16 0.60; O 2.90 0.16 0.64; O -2.82 0.78 0.68; O -0.08 0.74 3.00; In -2.69 1.02 -1.53; In 2.14 0.72 2.47; O -2.39 -1.03 -2.13; In 0.29 1.67 -2.91", "imaginary_wavenumber_cm⁻¹": 150}, "end": {"hydrogen_is": "H on metal", "hydrogen": [{"nearest_O_Å": 2.389, "its_metals": "In at 1.76 Å (4 O), In at 1.97 Å (5 O)", "Bader_charge_e": -0.4}]}, "end_over_the_start_eV": {"r²SCAN": -0.11, "HSE06": -0.01, "DD-PBE0": -0.01, "HISS": 0.17, "HSE06, relaxed": -0.01}, "barrier_eV": {"r²SCAN": 0.39, "HSE06": 0.4, "DD-PBE0": 0.4, "HISS": 0.51, "HSE06, relaxed": 0.4}, "barrier's_range_across_methods": {"eV": 0.12, "percent_of_their_mean": 29}, "zero-point_change_eV": -0.04, "other_saddles_that_slow_it": [{"over_r²SCAN's_highest_eV": {"r²SCAN": -0.13, "HSE06": -0.15, "DD-PBE0": -0.15, "HISS": -0.22}, "imaginary_wavenumber_cm⁻¹": 96, "zero-point_change_eV": -0.04, "prefactor_THz": {"100 °C": 9.1, "250 °C": 6.6, "400 °C": 5.7}}], "rates": {"100 °C": {"prefactor_THz": 250.0, "log10_of_the_rate_per_second": {"r²SCAN": 9.0, "HSE06": 8.8, "DD-PBE0": 8.8, "HISS": 7.5, "HSE06, relaxed": 8.9}, "range_in_decades": 1.5, "H's_rate_over_D's": 1.1}, "250 °C": {"prefactor_THz": 230.0, "log10_of_the_rate_per_second": {"r²SCAN": 10.1, "HSE06": 10.1, "DD-PBE0": 10.1, "HISS": 9.3, "HSE06, relaxed": 10.2}, "range_in_decades": 0.8, "H's_rate_over_D's": 1.1}, "400 °C": {"prefactor_THz": 220.0, "log10_of_the_rate_per_second": {"r²SCAN": 10.7, "HSE06": 10.7, "DD-PBE0": 10.7, "HISS": 10.2, "HSE06, relaxed": 10.8}, "range_in_decades": 0.5, "H's_rate_over_D's": 1.1}}, "notes": ["Its rates, and H's over D's (in r²SCAN), count the other saddle given too, while the barrier and the prefactor beside them are those of r²SCAN's highest alone. A height over it is from single points at both saddles, as the search left them, with spin tested only at a narrow gap. Relaxed HSE06 takes HSE06's."]}]}], "note_on_the_runs": "A run of rough relaxations has up to four, with the time of all and the steps of the longest.", "run_times": ["rough r²SCAN relaxations of a search, in our DFT code, 11 runs (151 atoms): 103 to 2,864 s each on 4 vCPUs (AMD EPYC, AMD EPYC 9755, Intel Xeon).", "rough r²SCAN bands, with their saddles and descents, in our DFT code, 43 runs (151 atoms): 454 to 4,697 s each on 4 vCPUs (AMD EPYC, AMD EPYC 9755, Intel Xeon).", "r²SCAN saddle search and single point, in our DFT code, 5 runs (151 atoms): 236 to 412 s each on 8 vCPUs (AMD EPYC, AMD EPYC 9755).", "single points in HSE06, DD-PBE0, HISS, with the search for lower states, in our DFT code, 8 runs (151 atoms): 36 to 53 s each on one H100.", "HSE06 saddle search and single point, in our DFT code, 4 runs (151 atoms): 28 to 35 s each on one H100.", "r²SCAN relaxation and single point, in our DFT code, 4 runs (151 atoms): 172 to 199 s each on 8 vCPUs (AMD EPYC 9755).", "HSE06 relaxation and single point, in our DFT code, 4 runs (151 atoms): 21 to 24 s each on one H100.", "the whole cell's rough r²SCAN force constants, by finite differences, in our DFT code, 7 runs (151 atoms): 136 to 195 s each on one H100.", "single points in r²SCAN, HSE06, DD-PBE0, HISS, with the search for lower states, in our DFT code, 4 runs (151 atoms): 38 to 64 s each on one H100."]}